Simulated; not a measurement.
{"material": "KTaO₃/K₀.₅Ag₀.₅Ta₀.₇₅Nb₀.₂₅O₃ on La₀.₅Y₀.₅ScO₃(001)", "family": "junctions of perovskite oxides", "design": {"substrate": "La0.5Y0.5ScO3", "face": "001", "first": "KTaO3", "second": "K0.5Ag0.5Ta0.75Nb0.25O3"}, "junction": "KTaO₃/K₀.₅Ag₀.₅Ta₀.₇₅Nb₀.₂₅O₃ on La₀.₅Y₀.₅ScO₃(001)", "structure": "perovskite", "substrate": "La₀.₅Y₀.₅ScO₃", "face": "(001)", "method": {"program": "dft", "version": "0.2.0 for most permittivities and relaxations of superlattices", "settings": "PAW at 520 eV. Each layer is relaxed in r²SCAN as a strained bulk crystal. Its band edges are those of a dielectric-dependent hybrid, which is PBE0 with its share of exact exchange set once to the inverse of the layer's electronic permittivity in r²SCAN. r²SCAN adds the shifts from a finer k-mesh and from spin–orbit coupling. The potentials at the atoms of an r²SCAN superlattice line up the two layers, whose middles are held while the interfaces relax, and the barriers are the mean of its two interfaces'."}, "check_against_measurements": {"summary": "The barrier for holes was compared with five measured junctions (Schafranek et al., 2011; Treske et al., 2015; Baniecki et al., 2017; Kim et al., 2019; Hoffmann et al., 2026), which are too few for a verdict. Two of the five are photoemission values that their authors think 0.3 and 0.4 eV too small, and two more junctions were left out since laboratories disagree. Its mean error was 0.58 eV in a value, more than the measured values' mean size of 0.34 eV, and 0.43 eV in a change between two junctions, which beats predicting no change (0.73 eV) only through one of the five. Two barriers calculated as 1.1 eV were measured as 0.16 and 0.30 eV, and one calculated as −0.54 eV as 0.15 eV. HSE06, which hadn't been chosen beforehand, did better on the same five, with 0.37 eV in a value and 0.16 eV in a change. The barrier for electrons did worse than predicting no change, with a mean error of 1.2 eV on six junctions, whose values were derived from valence offsets and gaps, or from tunnelling fits that their authors call underestimates (Kim et al., 2017 and 2019; Cho et al., 2021). Alloys and the gaps are unchecked.", "properties": {"barrier for holes": {"bar": "missed, with too few cases, an error in a change of 0.43 eV, against a bar of 0.35 and 0.73 for predicting no change, and an error in a value of 0.58 eV, against a bar of 0.17", "least_change_taken_as_resolved": "0.75 eV"}}, "failed": {"barrier for electrons": "an error in a change of 0.83 eV, against a bar of 0.13 and 0.27 for predicting no change"}}, "warnings": "An alloy is one small ordered cell, the interfaces are undoped, and the atoms don't vibrate. Whether a layer could be grown, or would relax its strain, separate or take another structure, is untested. Each bulk layer keeps a centre of inversion, so a ferroelectric is calculated unpolarised. The superlattice's free planes can polarise. In five junctions with a titanate, barring their moves in the plane changed the r²SCAN line-up by up to 0.05 eV. Relaxed in the DFT code's r²SCAN, eleven alloys' lattice constants lay from 0.1% below to 0.8% above the interpolated ones, so an alloy's strains can be out by that much. Two B cations in equal amounts are in rock-salt order, whose gap may be far from a random alloy's. The layers share an AO plane at one interface and a BO₂ plane at the other, and the barriers are the mean of the two. Those planes leave no charge even where the cations' valences differ, so any electron gas is left out.", "definitions": "The barrier for electrons is the second layer's conduction edge less the first's, and that for holes is the first's valence edge less the second's. Of the four methods, the last is the result, and the only one that the check against measurements speaks of. The substrate only sets the lattice in the plane. Strain is positive under tension, against a lattice that in an alloy is interpolated linearly between calculated ones.", "barriers_from_the_first_layer_into_the_second_eV": {"r²SCAN": {"electrons": -0.276, "holes": -0.172}, "HSE06": {"electrons": -0.294, "holes": -0.171}, "dielectric-dependent hybrid": {"electrons": -0.346, "holes": -0.304}, "that hybrid with spin–orbit coupling": {"electrons": -0.231, "holes": -0.314}}, "calculated_alignment": "straddling (type I)", "layers": [{"material": "KTaO₃", "is_an_ordered_model_of_an_alloy": false, "strains_along_the_cell_vectors_in_the_plane_percent": [0.18, 0.18], "principal_strains_in_the_plane_percent": [0.18, 0.18], "strain_along_the_growth_percent": -0.06, "mean_bonds_A": {"Ta–O": 1.997}, "mean_B_O_B_angles_degrees": {"in the plane": 180.0, "across the plane": 180.0}, "electronic_permittivity_r2scan": 4.92, "share_of_exact_exchange": 0.203, "orbitals_of_the_edges_r2scan": {"valence": {"O 2p": 1.0}, "conduction": {"Ta 5d": 1.0}}, "gap_eV": {"r²SCAN": 2.613, "HSE06": 3.565, "dielectric-dependent hybrid": 3.9, "that hybrid with spin–orbit coupling": 3.753}, "structure_before_relaxing_A": {"symbols": ["O", "O", "O", "O", "O", "O", "O", "O", "O", "O", "O", "O", "Ta", "Ta", "Ta", "Ta", "K", "K", "K", "K"], "cell": [[5.653, 0.0, 0.0], [0.0, 5.653, 0.0], [0.0, 0.0, 7.971527]], "positions": [[1.271925, 1.554575, -0.199298], [4.098425, 1.271925, 0.199298], [1.554575, 4.381075, -0.199298], [4.381075, 4.098425, 0.199298], [0.282636, 0.0, 1.992882], [2.543864, 2.8265, 1.992882], [1.271925, 1.554575, 4.185062], [4.098425, 1.271925, 3.786465], [1.554575, 4.381075, 4.185062], [4.381075, 4.098425, 3.786465], [-0.282636, 0.0, 5.978645], [3.109136, 2.8265, 5.978645], [0.0, 0.0, 0.0], [2.8265, 2.8265, 0.0], [0.0, 0.0, 3.985764], [2.8265, 2.8265, 3.985764], [2.8265, 0.0, 1.992882], [0.0, 2.8265, 1.992882], [2.8265, 0.0, 5.978645], [0.0, 2.8265, 5.978645]]}, "structure_after_relaxing_A": {"symbols": ["O", "O", "O", "O", "O", "O", "O", "O", "O", "O", "O", "O", "Ta", "Ta", "Ta", "Ta", "K", "K", "K", "K"], "cell": [[5.653, 0.0, 0.0], [0.0, 5.653, 0.0], [0.0, 0.0, 7.975267]], "positions": [[1.413252, 1.413256, 7.975237], [4.239752, 1.413244, 3e-05], [1.413248, 4.239756, 7.975237], [4.239748, 4.239744, 3e-05], [3e-05, -2e-05, 1.993817], [2.82647, 2.82648, 1.993817], [1.413252, 1.413256, 3.987664], [4.239752, 1.413244, 3.987603], [1.413248, 4.239756, 3.987664], [4.239748, 4.239744, 3.987603], [5.65297, 2e-05, 5.98145], [2.82653, 2.82652, 5.98145], [0.0, -0.0, -0.0], [2.8265, 2.8265, -0.0], [0.0, -0.0, 3.987633], [2.8265, 2.8265, 3.987633], [2.826535, -1.3e-05, 1.993817], [-3.5e-05, 2.826487, 1.993817], [2.826465, 1.3e-05, 5.98145], [3.5e-05, 2.826513, 5.98145]]}}, {"material": "K₀.₅Ag₀.₅Ta₀.₇₅Nb₀.₂₅O₃", "is_an_ordered_model_of_an_alloy": true, "strains_along_the_cell_vectors_in_the_plane_percent": [0.95, 0.95], "principal_strains_in_the_plane_percent": [0.95, 0.95], "strain_along_the_growth_percent": 0.15, "mean_bonds_A": {"Ta–O": 1.993, "Nb–O": 1.995}, "mean_B_O_B_angles_degrees": {"in the plane": 180.0, "across the plane": 180.0}, "electronic_permittivity_r2scan": 5.54, "share_of_exact_exchange": 0.18, "orbitals_of_the_edges_r2scan": {"valence": {"O 2p": 0.837, "Ag 4d": 0.162}, "conduction": {"Ta 5d": 0.412, "Nb 4d": 0.57, "Ag 4d": 0.011}}, "gap_eV": {"r²SCAN": 2.165, "HSE06": 3.1, "dielectric-dependent hybrid": 3.249, "that hybrid with spin–orbit coupling": 3.209}, "structure_before_relaxing_A": {"symbols": ["O", "O", "O", "O", "O", "O", "O", "O", "O", "O", "O", "O", "Ta", "Ta", "Ta", "Nb", "K", "Ag", "K", "Ag"], "cell": [[5.653, 0.0, 0.0], [0.0, 5.653, 0.0], [0.0, 0.0, 7.874369]], "positions": [[1.271925, 1.554575, -0.196874], [4.098425, 1.271925, 0.196874], [1.554575, 4.381075, -0.196874], [4.381075, 4.098425, 0.196874], [0.282629, 0.0, 1.968592], [2.543871, 2.8265, 1.968592], [1.271925, 1.554575, 4.134059], [4.098425, 1.271925, 3.740311], [1.554575, 4.381075, 4.134059], [4.381075, 4.098425, 3.740311], [-0.282629, 0.0, 5.905777], [3.109129, 2.8265, 5.905777], [0.0, 0.0, 0.0], [2.8265, 2.8265, 0.0], [0.0, 0.0, 3.937185], [2.8265, 2.8265, 3.937185], [2.8265, 0.0, 1.968592], [0.0, 2.8265, 1.968592], [2.8265, 0.0, 5.905777], [0.0, 2.8265, 5.905777]]}, "structure_after_relaxing_A": {"symbols": ["O", "O", "O", "O", "O", "O", "O", "O", "O", "O", "O", "O", "Ta", "Ta", "Ta", "Nb", "K", "Ag", "K", "Ag"], "cell": [[5.653, 0.0, 0.0], [0.0, 5.653, 0.0], [2.7e-05, 1e-05, 7.930967]], "positions": [[1.413852, 1.412838, 7.931256], [4.239319, 1.412972, -3e-06], [1.413708, 4.240038, 7.93097], [4.239175, 4.240172, -0.000289], [-0.000179, -0.000241, 1.982404], [2.826755, 2.826679, 1.982321], [1.411993, 1.411865, 3.96519], [4.241263, 1.412092, 3.965488], [1.411764, 4.240919, 3.965479], [4.241034, 4.241145, 3.965777], [5.653206, 0.000251, 5.948563], [2.826271, 2.826331, 5.948645], [-0.0, -0.0, -0.0], [2.8265, 2.8265, -0.0], [1.3e-05, 5e-06, 3.965483], [2.826513, 2.826505, 3.965483], [2.826498, 1e-06, 1.986322], [2.8e-05, 2.826481, 1.988226], [2.826529, 9e-06, 5.944645], [-1e-06, 2.826529, 5.942741]]}}], "superlattice": {"thicknesses_A": {"K₀.₅Ag₀.₅Ta₀.₇₅Nb₀.₂₅O₃": 21.8, "KTaO₃": 25.9}, "atoms_held": [1, 3, 6, 8, 11, 14, 17, 20, 23, 26, 29, 31, 34, 36, 39, 42, 45, 48, 51, 53, 56, 59, 63, 66, 70, 73, 76, 79, 82, 85, 89, 92, 95, 98, 102, 105, 108, 111, 115, 118], "structure_before_relaxing_A": {"symbols": ["O", "O", "O", "O", "O", "O", "O", "O", "O", "O", "O", "O", "O", "O", "O", "O", "O", "O", "O", "O", "O", "O", "O", "O", "O", "O", "O", "O", "O", "O", "O", "O", "O", "Ta", "Ta", "Ta", "Ta", "Ta", "Ta", "Ta", "Ta", "Nb", "Nb", "Nb", "K", "K", "K", "Ag", "Ag", "Ag", "K", "K", "Ag", "Ag", "Ag", "O", "O", "O", "O", "O", "O", "O", "O", "O", "O", "O", "O", "O", "O", "O", "O", "O", "O", "O", "O", "O", "O", "O", "O", "O", "O", "O", "O", "O", "O", "O", "O", "O", "O", "O", "O", "O", "O", "O", "Ta", "Ta", "Ta", "Ta", "Ta", "Ta", "Ta", "Ta", "Ta", "Ta", "Ta", "Ta", "Ta", "K", "K", "K", "K", "K", "K", "K", "K", "K", "K", "K", "K", "K"], "cell": [[5.653, 0.0, 0.0], [0.0, 5.653, 0.0], [7.4e-05, 2.8e-05, 47.729777]], "positions": [[1.413825, 1.412828, 0.000289], [1.413852, 1.412838, 7.931256], [1.413879, 1.412848, 15.862223], [4.239346, 1.412982, 7.930964], [4.239373, 1.412992, 15.861931], [1.413681, 4.240028, 3e-06], [1.413708, 4.240038, 7.93097], [1.413735, 4.240048, 15.861937], [4.239202, 4.240182, 7.930678], [4.239229, 4.240192, 15.861645], [5.652821, 5.652759, 1.982404], [5.652848, 5.652769, 9.913371], [5.652875, 5.652779, 17.844338], [2.826755, 2.826679, 1.982321], [2.826782, 2.826689, 9.913288], [2.826809, 2.826699, 17.844255], [1.411993, 1.411865, 3.96519], [1.41202, 1.411875, 11.896157], [1.412047, 1.411885, 19.827124], [4.241263, 1.412092, 3.965488], [4.24129, 1.412102, 11.896455], [4.241317, 1.412112, 19.827422], [1.411764, 4.240919, 3.965479], [1.411791, 4.240929, 11.896446], [1.411818, 4.240939, 19.827413], [4.241034, 4.241145, 3.965777], [4.241061, 4.241155, 11.896744], [4.241088, 4.241165, 19.827711], [0.000206, 0.000251, 5.948563], [0.000233, 0.000261, 13.87953], [2.826271, 2.826331, 5.948645], [2.826298, 2.826341, 13.879612], [2.826325, 2.826351, 21.810579], [0.0, -0.0, 0.0], [2.7e-05, 1e-05, 7.930967], [5.4e-05, 2e-05, 15.861934], [2.826527, 2.82651, 7.930967], [2.826554, 2.82652, 15.861934], [1.3e-05, 5e-06, 3.965483], [4e-05, 1.5e-05, 11.89645], [6.7e-05, 2.5e-05, 19.827417], [2.826513, 2.826505, 3.965483], [2.82654, 2.826515, 11.89645], [2.826567, 2.826525, 19.827417], [2.826498, 1e-06, 1.986322], [2.826525, 1.1e-05, 9.917289], [2.826552, 2.1e-05, 17.848256], [2.8e-05, 2.826481, 1.988226], [5.5e-05, 2.826491, 9.919193], [8.2e-05, 2.826501, 17.85016], [2.826529, 9e-06, 5.944645], [2.826556, 1.9e-05, 13.875612], [5.652999, 2.826529, 5.942741], [2.6e-05, 2.826539, 13.873708], [5.3e-05, 2.826549, 21.804675], [1.413326, 1.413284, 23.803946], [1.413326, 1.413284, 31.779213], [1.413326, 1.413284, 39.75448], [4.239826, 1.413272, 23.804006], [4.239826, 1.413272, 31.779273], [4.239826, 1.413272, 39.75454], [4.239752, 1.413244, 3e-05], [1.413322, 4.239784, 23.803946], [1.413322, 4.239784, 31.779213], [1.413322, 4.239784, 39.75448], [4.239822, 4.239772, 23.804006], [4.239822, 4.239772, 31.779273], [4.239822, 4.239772, 39.75454], [4.239748, 4.239744, 3e-05], [0.000104, 5.653007, 25.797793], [0.000104, 5.653007, 33.77306], [0.000104, 5.653007, 41.748327], [2.826544, 2.826508, 25.797793], [2.826544, 2.826508, 33.77306], [2.826544, 2.826508, 41.748327], [1.413326, 1.413284, 27.79164], [1.413326, 1.413284, 35.766907], [1.413326, 1.413284, 43.742174], [4.239826, 1.413272, 27.791579], [4.239826, 1.413272, 35.766846], [4.239826, 1.413272, 43.742113], [1.413322, 4.239784, 27.79164], [1.413322, 4.239784, 35.766907], [1.413322, 4.239784, 43.742174], [4.239822, 4.239772, 27.791579], [4.239822, 4.239772, 35.766846], [4.239822, 4.239772, 43.742113], [4.4e-05, 4.7e-05, 21.810159], [5.653044, 4.7e-05, 29.785426], [5.653044, 4.7e-05, 37.760693], [5.653044, 4.7e-05, 45.73596], [2.826604, 2.826548, 29.785426], [2.826604, 2.826548, 37.760693], [2.826604, 2.826548, 45.73596], [7.4e-05, 2.7e-05, 23.803976], [7.4e-05, 2.7e-05, 31.779243], [7.4e-05, 2.7e-05, 39.75451], [2.826574, 2.826527, 23.803976], [2.826574, 2.826527, 31.779243], [2.826574, 2.826527, 39.75451], [2.8265, 2.8265, 0.0], [7.4e-05, 2.7e-05, 27.791609], [7.4e-05, 2.7e-05, 35.766876], [7.4e-05, 2.7e-05, 43.742143], [2.826574, 2.826527, 27.791609], [2.826574, 2.826527, 35.766876], [2.826574, 2.826527, 43.742143], [2.826609, 1.4e-05, 25.797793], [2.826609, 5.653014, 33.77306], [2.826609, 5.653014, 41.748327], [5.653039, 2.826514, 25.797793], [5.653039, 2.826514, 33.77306], [5.653039, 2.826514, 41.748327], [2.826539, 4e-05, 21.810159], [2.826539, 4e-05, 29.785426], [2.826539, 4e-05, 37.760693], [2.826539, 4e-05, 45.73596], [0.000109, 2.82654, 29.785426], [0.000109, 2.82654, 37.760693], [0.000109, 2.82654, 45.73596]]}, "structure_after_relaxing_A": {"symbols": ["O", "O", "O", "O", "O", "O", "O", "O", "O", "O", "O", "O", "O", "O", "O", "O", "O", "O", "O", "O", "O", "O", "O", "O", "O", "O", "O", "O", "O", "O", "O", "O", "O", "Ta", "Ta", "Ta", "Ta", "Ta", "Ta", "Ta", "Ta", "Nb", "Nb", "Nb", "K", "K", "K", "Ag", "Ag", "Ag", "K", "K", "Ag", "Ag", "Ag", "O", "O", "O", "O", "O", "O", "O", "O", "O", "O", "O", "O", "O", "O", "O", "O", "O", "O", "O", "O", "O", "O", "O", "O", "O", "O", "O", "O", "O", "O", "O", "O", "O", "O", "O", "O", "O", "O", "O", "Ta", "Ta", "Ta", "Ta", "Ta", "Ta", "Ta", "Ta", "Ta", "Ta", "Ta", "Ta", "Ta", "K", "K", "K", "K", "K", "K", "K", "K", "K", "K", "K", "K", "K"], "cell": [[5.653, 0.0, 0.0], [0.0, 5.653, 0.0], [7.4e-05, 2.8e-05, 47.729777]], "positions": [[1.41391, 1.412737, 0.001733], [1.413852, 1.412838, 7.931256], [1.413835, 1.412875, 15.862607], [4.239346, 1.412982, 7.930964], [4.239417, 1.413019, 15.862315], [1.413766, 4.240119, 0.001447], [1.413708, 4.240038, 7.93097], [1.413691, 4.240021, 15.862321], [4.239202, 4.240182, 7.930678], [4.239273, 4.240165, 15.862029], [5.652821, 5.652759, 1.983447], [5.652848, 5.652769, 9.913371], [5.652875, 5.652779, 17.846224], [2.826755, 2.826679, 1.982266], [2.826782, 2.826689, 9.913288], [2.826809, 2.826699, 17.846383], [1.412076, 1.411896, 3.966984], [1.41202, 1.411875, 11.896157], [1.412181, 1.411912, 19.827771], [4.24118, 1.412123, 3.967282], [4.24129, 1.412102, 11.896455], [4.241183, 1.412139, 19.828069], [1.411847, 4.240888, 3.967273], [1.411791, 4.240929, 11.896446], [1.411952, 4.240912, 19.82806], [4.240951, 4.241114, 3.967571], [4.241061, 4.241155, 11.896744], [4.240954, 4.241138, 19.828358], [0.000206, 0.000251, 5.948734], [0.000233, 0.000261, 13.87953], [2.826271, 2.826331, 5.948631], [2.826298, 2.826341, 13.879612], [2.826325, 2.826351, 21.815379], [0.0, 0.0, 0.003074], [2.7e-05, 1e-05, 7.930967], [5.4e-05, 2e-05, 15.863039], [2.826527, 2.82651, 7.930967], [2.826554, 2.82652, 15.863334], [1.3e-05, 5e-06, 3.966374], [4e-05, 1.5e-05, 11.89645], [6.7e-05, 2.5e-05, 19.830181], [2.826513, 2.826505, 3.965957], [2.82654, 2.826515, 11.89645], [2.826567, 2.826525, 19.830834], [2.826498, 5.653001, 1.985716], [2.826525, 1.1e-05, 9.917289], [2.826552, 2.1e-05, 17.850299], [2.8e-05, 2.826481, 2.000215], [5.5e-05, 2.826491, 9.919193], [8.2e-05, 2.826501, 17.847147], [2.826529, 9e-06, 5.944629], [2.826556, 1.9e-05, 13.875612], [5.652999, 2.826529, 5.947464], [2.6e-05, 2.826539, 13.873708], [5.3e-05, 2.826549, 21.793605], [1.413747, 1.412907, 23.798812], [1.413326, 1.413284, 31.779213], [1.413329, 1.413277, 39.755244], [4.239405, 1.412895, 23.798872], [4.239826, 1.413272, 31.779273], [4.239823, 1.413265, 39.755304], [4.239667, 1.413153, 0.001474], [1.413743, 4.240161, 23.798812], [1.413322, 4.239784, 31.779213], [1.413325, 4.239791, 39.755244], [4.239401, 4.240149, 23.798872], [4.239822, 4.239772, 31.779273], [4.239819, 4.239779, 39.755304], [4.239663, 4.239835, 0.001474], [0.000104, 5.653007, 25.793056], [0.000104, 5.653007, 33.77306], [0.000104, 5.653007, 41.748776], [2.826544, 2.826508, 25.794212], [2.826544, 2.826508, 33.77306], [2.826544, 2.826508, 41.748532], [1.413248, 1.413322, 27.787177], [1.413326, 1.413284, 35.766907], [1.413252, 1.413314, 43.744276], [4.239904, 1.41331, 27.787116], [4.239826, 1.413272, 35.766846], [4.2399, 1.413302, 43.744215], [1.413244, 4.239746, 27.787177], [1.413322, 4.239784, 35.766907], [1.413248, 4.239754, 43.744276], [4.2399, 4.239734, 27.787116], [4.239822, 4.239772, 35.766846], [4.239896, 4.239742, 43.744215], [4.4e-05, 4.7e-05, 21.813917], [5.653044, 4.7e-05, 29.783737], [5.653044, 4.7e-05, 37.760693], [5.653044, 4.7e-05, 45.736977], [2.826604, 2.826548, 29.783944], [2.826604, 2.826548, 37.760693], [2.826604, 2.826548, 45.735851], [7.4e-05, 2.7e-05, 23.797049], [7.4e-05, 2.7e-05, 31.779243], [7.4e-05, 2.7e-05, 39.755287], [2.826574, 2.826527, 23.798573], [2.826574, 2.826527, 31.779243], [2.826574, 2.826527, 39.755098], [2.8265, 2.8265, 0.001555], [7.4e-05, 2.7e-05, 27.788295], [7.4e-05, 2.7e-05, 35.766876], [7.4e-05, 2.7e-05, 43.743623], [2.826574, 2.826527, 27.78876], [2.826574, 2.826527, 35.766876], [2.826574, 2.826527, 43.743126], [2.826609, 5.653014, 25.795483], [2.826609, 5.653014, 33.77306], [2.826609, 5.653014, 41.748893], [5.653039, 2.826514, 25.787469], [5.653039, 2.826514, 33.77306], [5.653039, 2.826514, 41.749284], [2.826539, 4e-05, 21.811599], [2.826539, 4e-05, 29.784066], [2.826539, 4e-05, 37.760693], [2.826539, 4e-05, 45.73529], [0.000109, 2.82654, 29.78366], [0.000109, 2.82654, 37.760693], [0.000109, 2.82654, 45.742939]]}}, "run_times": ["r²SCAN relaxation of a strained layer in the DFT code, 4 runs (20 atoms): 29 to 80 s each on 16 vCPUs (AMD EPYC, Intel Xeon).", "r²SCAN bands and permittivity of a strained layer in the DFT code, 2 runs (20 atoms): 66 to 137 s each on 16 vCPUs (Intel Xeon).", "r²SCAN, HSE06, dielectric-dependent hybrid and spin–orbit levels of a strained layer in the DFT code, 2 runs (20 atoms): 55 to 206 s each on 16 vCPUs (AMD EPYC).", "r²SCAN relaxation of the superlattice (120 atoms): 193 s on 16 vCPUs (AMD EPYC)."]}